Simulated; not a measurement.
{"formula": "Au4Zn5Al", "space_group": "C2/m", "property": "Mössbauer parameters", "of": {"nucleus": "197Au"}, "method": {"name": "r²SCAN", "program": "dft", "known_error": "Those of linear gold(I) were 11 to 38% too small, and those of square-planar gold(III) up to 1.9 mm/s off, most of all where the measured one is near zero."}, "notes": ["Spin–orbit coupling is left out, which can move the gradients at and beside Au. In our tests it moved some heavy elements' by next to nothing, and Bi's in Bi₂Se₃ by over half.", "The line was fitted to shifts from −1.47 to +2.45 mm/s, so one outside that range may be further off."], "structure": {"cell": {"a": 14.711, "b": 4.147, "c": 5.558, "beta": 113.78}, "sites": [["Au", "4i", 0.1935, 0, 0.7983], ["Au", "4i", 0.4085, 0, 0.6292], ["Zn", "2a", 0, 0, 0], ["Zn", "4i", 0.2052, 0, 0.3105], ["Zn", "4i", 0.3958, 0, 0.0937], ["Al", "2c", 0, 0, 0.5]], "relaxed_in": "r²SCAN", "starting_structure": "a calculated one from the Alexandria database"}, "values": {"sites": {"Au1": {"isomer_shift_mm_per_s": null, "quadrupole_splitting_mm_per_s": 0.49, "Vzz_1e21_V_per_m2": 4.65, "asymmetry": 0.15, "Vzz_axis": "at 44° to its shortest bond (to Al)"}, "Au2": {"isomer_shift_mm_per_s": null, "quadrupole_splitting_mm_per_s": 0.65, "Vzz_1e21_V_per_m2": 6.12, "asymmetry": 0.11, "Vzz_axis": "at 17° to its shortest bond (to Zn)"}}}, "ground_state": {"method": "r²SCAN", "program": "dft", "energy_above_hull_meV_per_atom": 72, "magnetic_order": "none"}, "notes_on_the_results": {"notes": ["The parameters are for atoms at rest. Velocities are for the γ ray of 77.3 keV. The splitting has the sign of eQVzz, for the ground level's tabulated quadrupole moment Q of +547 mb (Stone, IAEA, INDC(NDS)-0833, 2021). A site's number counts its element's sites in the structure's order.", "At Au1 the isomer shift comes out as +2.17 mm/s.", "At Au2 the isomer shift comes out as +3.17 mm/s.", "By Löwdin's projections in the DFT code, Au1's d orbitals hold 9.75 electrons, and dxy + dx²−y² − (dxz + dyz)/2 − dz² is +0.01, with z along the axis of Vzz; Au2's d orbitals hold 9.72 electrons, and dxy + dx²−y² − (dxz + dyz)/2 − dz² is 0.00, with z along the axis of Vzz. These counts move charge from anions to cations, so they compare only between sites with like neighbours, and to about 0.03 electron. A positive imbalance makes Vzz more positive, but uneven p orbitals, which aren't counted, often outweigh it.", "The isomer shift is against a source in Pt, from the density at the nucleus by a straight line that is fitted to the measured shifts of 12 sites. It misses those by nearly a fifth of their range, so the shift isn't given as a value."]}, "run_times": {"this_property": ["r²SCAN single point with electric field gradients (10 atoms, 2,560 k-points): 34 s on 16 vCPUs (Intel Xeon).", "r²SCAN single point with electric field gradients on a coarser k-mesh as a check (10 atoms, 1,296 k-points): 59 s on 4 vCPUs (Intel Xeon).", "r²SCAN single point (10 atoms, 576 k-points): 16 s on 16 vCPUs (AMD EPYC).", "Together these used 17 vCPU-minutes."]}}